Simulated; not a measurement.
{"formula": "Cu3GeSe3S", "space_group": "Cm", "property": "optical response and colour of a metal", "method": {"name": "r²SCAN", "program": "dft", "known_error": "In our tests on 21 metals, its reflectance near 633 nm missed the measured one by 4 percentage points in the median, but by 19 to 28 in copper, TiN and AuAl₂, and in an earlier test by 38 in VN."}, "notes": ["The spectrum is that of independent particles, without local fields or spin–orbit coupling. The free electrons' damping isn't calculated, but taken as 0.1 eV. The transitions between bands are smeared by 0.1 eV, and their lifetimes, which would smooth peaks and dips, are left out.", "A reflectance is a flat surface's at normal incidence, and the colour is that of its mirror reflection in daylight. They and ε are means over polarisations. The film is free-standing and has that mean ε, and the sunlight is AM1.5G. The sphere is far smaller than the wavelength, and a value for a range is a mean over photon energy. The dip is the lowest clear local minimum from 390 to 750 nm, and its place is only rough.", "r²SCAN puts the filled d bands of Cu too high, so any transitions from them begin too low, in a true metal by some tenths of an eV.", "The lowest plasmon is taken as the first energy at which ε₁ rises through zero with an ε₂ under 2, or under 5 if that zero is sharp. The strongest peak of energy loss can lie far higher. Over 8 eV ε₁ often grazes zero, so the plasmon can be many eV wide, and another zero could have counted. Its energy hasn't been tested against measurement."], "structure": {"cell": {"a": 7.652, "b": 7.722, "c": 6.673, "beta": 124.76}, "sites": [["Cu", "2a", 0, 0, 0], ["Cu", "4b", 0.0227, 0.2633, 0.5231], ["Ge", "2a", 0.5202, 0, 0.0084], ["Se", "2a", 0.1374, 0, 0.7536], ["Se", "4b", 0.1433, 0.2472, 0.2643], ["S", "2a", 0.6397, 0, 0.763]], "relaxed_in": "r²SCAN", "starting_structure": "a calculated one from the Open Quantum Materials Database"}, "values": {"unscreened_plasma_energy_of_free_electrons_eV": 2.95, "least_unscreened_plasma_energy_over_polarisations_eV": 2.88, "polarisation_of_plasmon_and_onset": "none, as they are those of the mean ε", "lowest_plasmon_eV": 18.19, "interband_onset_eV": null, "reflectance_percent": {"450 nm": 23, "550 nm": 23, "633 nm": 26, "650 nm": 26}, "permittivity_at_633_nm": {"ε1": 5.2, "ε2": 5.4}, "dip_in_reflectance": {"wavelength_nm": 500, "reflectance_percent": 21}, "interband_ε2": {"0.5 eV": 21, "0.75 eV": 7.4, "1 eV": 3.4, "1.25 eV": 1.8, "1.5 eV": 1.9, "2 eV": 5.3, "3 eV": 4.6, "5 eV": 7.2}, "colour_CIELAB": {"L*": 55, "a*": 5, "b*": 0, "C*": 5}, "sunlight_absorbed_by_an_opaque_piece_percent": 68, "daylight_through_a_10_nm_film_percent": 62, "width_of_hyperbolic_range_eV": 0.0, "absorption_of_a_small_sphere_in_water_um2_per_um3": {"400 to 700 nm": 11, "700 to 1350 nm": 13}, "mean_interband_ε2_from_800_to_2500_nm": 5.8}, "ground_state": {"method": "r²SCAN", "program": "dft", "energy_above_hull_meV_per_atom": 3, "magnetic_order": "none"}, "notes_on_the_results": {"notes": ["The free electrons' plasma energy is 2.95 eV (3.1 along a, 2.9 along b and 2.9 perpendicular to the ab plane). The mean ε₁ first rises through zero at 1.23 eV, but with an ε₂ of 2.3 that is too damped to count as a plasmon. With such a loss a zero counts only if its width is under a fifth of its energy, and this one's width is 0.25 eV, which depends on the assumed damping. The lowest zero that is sharp, or has little loss, is the plasmon at 18.19 eV.", "Up to 8 eV, the mean ε₂ of the transitions between bands has local peaks of 5.3 at 2.0 eV, 7.8 at 4.2 eV and 9.1 at 7.3 eV. It is already over 1 at 0.3 eV, the lowest energy that is looked at, so no onset is given. A clear window, in which it stays under 1 just above the plasmon, is looked for only where the plasmon lies under 5 eV.", "At 633 nm, depending on the polarisation, the reflectance runs from 23 to 28%, a contrast of 5 points.", "Between 0.5 and 5 eV, a small sphere of it in water absorbs with its most prominent peak at 1.09 eV, where its cross-section for each volume is 29 μm² per μm³ and ε is −2.1 + 3.1i for the polarisation that absorbs most. By 5 eV that cross-section has risen further, to 36. The sphere's plasmon needs ε₁ near −3.5 and a small ε₂.", "From 7.39 eV to 7.60 eV, ε₁ is negative for one polarisation and positive for another, and that is the widest of several such stretches. But to count as hyperbolic it has to be larger in size than ε₂ in both, and no such range is 0.05 eV wide. Within that stretch it comes nearest at 7.47 eV, where ε is −0.98 + 9.5i at 60° from c and 0.77 + 8.1i at 26° from a."]}, "run_times": {"this_property": ["r²SCAN single point with independent-particle optics (8 atoms, 384 k-points, 96-point k-mesh for the optics, 110 bands, k·p interpolation between the k-points): 1.9 min on 4 vCPUs (AMD EPYC)."]}}